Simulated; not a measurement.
{"formula": "CaZn3Si2", "space_group": "C2/m", "property": "relaxed structure and formation energy", "method": {"name": "r²SCAN", "program": "dft", "known_error": "On alloys and other crystals with few anions or none in our tests, it missed measured formation enthalpies by 0.05 eV per atom and volumes by 1.5% on average. Its competing phases and elements may have used any of our builds. Put on one zero, their energies agreed within 0.13 meV per atom in nine of ten, but about one magnetic run in fifty ended in another state."}, "notes": ["A learned potential took the relaxation's first steps, and DFT finished it. No distortion of lower symmetry was looked for, except any that an order of spins or orbitals brings, so the crystal may be unstable against one.", "The hull is built from a list of measured and predicted phases of these elements, in the same method. Most of those were relaxed by a learned potential and then loosely by DFT, which in a few left the potential's cell as it was.", "The states at the Fermi level are averaged over about 0.1 eV.", "A label such as Zn1 counts that element's sites, in the structure's order.", "The formation energy is relative to fcc Ca, hcp Zn and diamond Si.", "Our list of phases has no other structure of this formula, so none was compared."], "structure": {"cell": {"a": 15.694, "b": 4.078, "c": 7.274, "beta": 113.46}, "sites": [["Ca", "4i", 0.1467, 0, 0.0705], ["Zn", "4i", 0.0431, 0, 0.385], ["Zn", "4i", 0.326, 0, 0.5692], ["Zn", "4i", 0.3823, 0, 0.2759], ["Si", "4i", 0.2002, 0, 0.6864], ["Si", "4i", 0.4895, 0, 0.8298]], "relaxed_in": "r²SCAN", "before_relaxation": {"source": "a calculated one from the Alexandria database", "space_group": "C2/m", "cell": {"a": 15.845, "b": 4.122, "c": 7.348, "beta": 114.18}, "sites": [["Ca", "4i", 0.1471, 0, 0.0719], ["Zn", "4i", 0.0424, 0, 0.3834], ["Zn", "4i", 0.3237, 0, 0.5666], ["Zn", "4i", 0.3809, 0, 0.2686], ["Si", "4i", 0.1997, 0, 0.6899], ["Si", "4i", 0.4889, 0, 0.8307]]}}, "values": {"formation_energy_eV_per_atom": -0.209, "energy_above_hull_meV_per_atom": 99, "cohesive_energy_eV_per_atom": 2.85, "band_gap_eV": 0.0, "states_at_fermi_level_per_eV_per_atom": 0.19, "unenhanced_sommerfeld_coefficient_mJ_per_K2_per_mol_of_atoms": 0.45, "density_g_per_cm3": 4.55, "volume_Å3_per_atom": 17.79, "magnetic_order": "none", "dimensions_of_bonding": 3, "is_polar": false, "nearest_neighbours_Å": {"Si–Si": 2.36, "Zn–Si": 2.42, "Ca–Si": 3.11}, "neighbours": {"Ca": "7 Si at 3.11 to 3.24 Å and 7 Zn at 3.13 to 3.46 Å", "Zn1": "3 Si (2 at 2.49 and 1 at 2.57 Å), 7 Zn at 2.54 to 3.09 Å and 2 Ca at 3.29 and 3.46 Å", "Zn2": "4 Si (1 at 2.44, 1 at 2.51 and 2 at 2.68 Å), 5 Zn (1 at 2.61, 2 at 2.82 and 2 at 2.99 Å) and 2 Ca at 3.21 Å", "Zn3": "3 Si (1 at 2.42 and 2 at 2.49 Å), 5 Zn (1 at 2.61, 2 at 3.05 and 2 at 3.09 Å) and 3 Ca (2 at 3.13 and 1 at 3.39 Å)", "Si1": "6 Zn at 2.44 to 2.68 Å and 3 Ca (2 at 3.11 and 1 at 3.22 Å)", "Si2": "1 Si at 2.36 Å, 4 Zn (1 at 2.42, 2 at 2.49 and 1 at 2.51 Å) and 4 Ca (2 at 3.14 and 2 at 3.24 Å)"}, "lowest_mixture_of_other_formulas": [{"formula": "Ca2Zn5Si3", "space_group": "P4mm", "share_of_atoms": 0.793, "formation_energy_eV_per_atom": -0.361, "structure_is_by_analogy": true}, {"formula": "Ca4Zn51", "space_group": "R-3", "share_of_atoms": 0.112, "formation_energy_eV_per_atom": -0.196, "structure_is_from": "the Materials Project"}, {"formula": "Si", "share_of_atoms": 0.096}], "energy_above_that_mixture_meV_per_atom": 99}, "notes_on_the_results": {"notes": ["No lower state came from starting with parallel spins.", "Its electrons could fill whole bands, but these overlap the next by at least 0.88 eV."]}, "run_times": {"relaxation_and_ground_state": ["The learned potential PET-MAD, first guess at the structure, which DFT may not use (12 atoms): 10 s on 4 vCPUs (AMD EPYC).", "r²SCAN single point, 2 runs (12 atoms): 10 s (160 k-points, light settings) and 14 s (48 k-points, spin-polarised) on 4 vCPUs (AMD EPYC).", "r²SCAN single point, 3 runs (12 atoms): from 8 s to 14 s (both of those: 160 k-points, spin-polarised, light settings) on 16 vCPUs, summing to 35 s.", "r²SCAN relaxation (12 atoms, 200 k-points, 5 steps): 13 s on 16 vCPUs (AMD EPYC).", "r²SCAN single point with band energies (12 atoms, 240 k-points, bands at 282 k-points): 13 s on 16 vCPUs (AMD EPYC).", "Together these used 19 vCPU-minutes."]}}